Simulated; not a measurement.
{"formula": "Mn2VAl", "space_group": "Fm-3m", "property": "plasma frequency and Fermi velocity", "method": {"name": "r²SCAN", "program": "The DFT code and BoltzTraP2 26.3.1", "known_error": "In our tests on 28 metals, its plasma frequencies missed the measured ones by 13% in the median and were mostly too high, most of all in the magnets Fe and FeSn, at 1.7 and 2.6 times the measured."}, "notes": ["BoltzTraP2 interpolated the bands from 120 irreducible k-points. The sums over the Fermi surface are at 300 K, without spin–orbit coupling. The plasma frequency is Drude's, unscreened. All electrons are taken to have one mean free path λ, which isn't calculated. Correlations that make electrons heavier are left out.", "These are the figures of the magnetic order that is given, and can change much with that order.", "The remaining notes are on the crystal's structure and ground state.", "r²SCAN can give a metal moments that are too large, or that the real one lacks, and can choose the wrong order.", "r²SCAN's large moments on Mn made several metals' volumes over 5% too large in our tests."], "values": {"plasma_frequency_eV": 4.26, "rms_fermi_velocity_1e5_m_per_s": 4.75, "resistivity_times_mean_free_path_1e-16_ohm_m2": 14.2, "spin_polarisation_of_current_percent": 77}, "structure": {"cell": {"a": 6.055}, "sites": [["Mn", "8c", 0.25, 0.25, 0.25], ["V", "4a", 0, 0, 0], ["Al", "4b", 0.5, 0.5, 0.5]], "relaxed_in": "r²SCAN", "starting_structure": "a calculated one from the Materials Project"}, "ground_state": {"method": "r²SCAN", "program": "dft", "energy_above_hull_meV_per_atom": 0, "magnetic_order": "ferrimagnetic"}, "notes_on_the_results": {"notes": ["The mean plasma frequency is 4.01 eV for the majority spin and 1.44 eV for the minority spin, which add in squares. In these sums the two spins have 0.24 and 0.19 states per eV and atom, with root-mean-square velocities of 6.02 and 2.40 × 10⁵ m/s. With one relaxation time, the current's spin polarisation is 77%, in favour of the majority spin."]}, "run_times": {"this_property": ["r²SCAN single point with band energies, 3 runs (4 atoms, 16×16×16 k-mesh, spin-polarised): from 12 s (bands at 56 k-points) to 39 s (bands at 320 k-points) on 4 vCPUs, summing to 64 s.", "BoltzTraP2, band interpolation and Boltzmann transport, 2 runs (4 atoms, 7 bands): 11 s (56 irreducible k-points) and 11 s (120 irreducible k-points) on 4 vCPUs (Intel Xeon).", "Together these used 5.7 vCPU-minutes."]}}